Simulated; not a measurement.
{"formula": "ScMo2Mn9", "space_group": "C2", "property": "electric field gradients and quadrupole couplings", "method": {"name": "r²SCAN", "program": "dft", "known_error": "In our tests on 74 crystals, none a known magnet or with a U, 83 quadrupole couplings lay typically 10% from the measured ones, but small ones can be far off, and in four salts with nearly degenerate d orbitals Fe's Mössbauer splittings were mostly 1.6 to 3 times too large."}, "notes": ["The gradients are for atoms at rest. Vzz is the tensor's principal value of largest size. A coupling is the size of eQVzz/h, for the isotope's tabulated quadrupole moment Q (Stone, IAEA, INDC(NDS)-0833, 2021). A site's number counts its element's sites in the structure's order.", "The gradients are those of the magnetic state, whose order, uneven filling of the orbitals or slight distortion can give a site a gradient or an asymmetry that the structure's symmetry forbids. Where it makes a site's atoms differ, the largest is given. An NQR line leaves out the hyperfine field of that order, which would split it.", "The remaining notes are on the crystal's structure and ground state.", "A non-collinear magnetic order, of which none was calculated, may be lower.", "r²SCAN can give a metal moments that are too large, or that the real one lacks, and can choose the wrong order.", "r²SCAN's large moments on Mn made several metals' volumes over 5% too large in our tests."], "caution": "Some of these results are doubtful; see the notes after them.", "values": {"sites": {"Sc": {"Vzz_1e21_V_per_m2": 1.46, "asymmetry": 0.32, "Vzz_axis": "at 89° to its shortest bond (to Mn)", "isotope": "45Sc", "quadrupole_coupling_size_MHz": 7.79, "highest_NQR_line_MHz": 1.65}, "Mo": {"Vzz_1e21_V_per_m2": 2.85, "asymmetry": 0.83, "isotope": "95Mo", "quadrupole_coupling_size_MHz": 1.51, "highest_NQR_line_MHz": 0.412}, "Mn1": {"Vzz_1e21_V_per_m2": -0.69, "asymmetry": 0.48, "isotope": "55Mn", "quadrupole_coupling_size_MHz": 5.5, "highest_NQR_line_MHz": 1.58}, "Mn2": {"Vzz_1e21_V_per_m2": 2.26, "asymmetry": 0.78, "isotope": "55Mn", "quadrupole_coupling_size_MHz": 18.0, "highest_NQR_line_MHz": 4.95}, "Mn3": {"Vzz_1e21_V_per_m2": -1.87, "asymmetry": 0.13, "isotope": "55Mn", "quadrupole_coupling_size_MHz": 14.9, "highest_NQR_line_MHz": 4.45}, "Mn4": {"Vzz_1e21_V_per_m2": 3.07, "asymmetry": 0.81, "isotope": "55Mn", "quadrupole_coupling_size_MHz": 24.5, "highest_NQR_line_MHz": 6.67}, "Mn5": {"Vzz_1e21_V_per_m2": 2.38, "asymmetry": 0.69, "isotope": "55Mn", "quadrupole_coupling_size_MHz": 19.0, "highest_NQR_line_MHz": 5.3}}}, "structure": {"cell": {"a": 8.671, "b": 5.001, "c": 8.621, "beta": 109.37}, "sites": [["Sc", "2a", 0, 0, 0], ["Mo", "4c", 0.1473, 0.9783, 0.4403], ["Mn", "2b", 0, 0.5, 0.5], ["Mn", "4c", 0.086, 0.4596, 0.2565], ["Mn", "4c", 0.1612, 0.2144, 0.7381], ["Mn", "4c", 0.1659, 0.5158, 0.9971], ["Mn", "4c", 0.1696, 0.7288, 0.7362]], "relaxed_in": "r²SCAN", "starting_structure": "a calculated one from the Alexandria database"}, "ground_state": {"method": "r²SCAN", "program": "dft", "energy_above_hull_meV_per_atom": 132, "magnetic_order": "antiferromagnetic"}, "notes_on_the_results": {"notes": ["At Mo, Mn1, Mn2, Mn3, Mn4 and Mn5, a coarser mesh of k-points may change the gradient by up to a quarter, or by 0.04 × 10²¹ V/m² where it is small.", "Where the asymmetry is near 1, Vzz's sign and axis say little.", "The remaining notes are on the crystal's structure and ground state.", "The crystal's relaxation began in space group R-3m with 12 atoms in the primitive cell, and didn't keep that symmetry.", "Against the structure on which the magnetic orders were first compared, the lowest one's relaxation strains the crystal by up to 1.8% and shifts atoms by up to 0.17 Å."]}, "run_times": {"this_property": ["r²SCAN single point with electric field gradients, 2 runs (24 atoms, spin-polarised): 6.6 min (250 k-points) and 16 min (560 k-points) on 16 vCPUs (Intel Xeon)."]}}